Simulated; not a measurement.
{"formula": "MgS", "space_group": "F-43m", "property": "relaxed structure and ground state", "method": {"name": "revPBE", "program": "dft", "in_general": "The crystal is relaxed with density functional theory in a plane-wave PAW code, using revPBE, a GGA functional, with spin. DFT starts from a learned potential's guess (PET-MAD or PET-OMat) where that lies near the starting structure, and from the starting structure too where the guess goes far. A few collinear magnetic orders are tried wherever a moment survives, and the relaxation keeps the starting symmetry unless such an order lowers it. All this is at 0 K, for perfectly ordered crystals, without zero-point energy, spin–orbit coupling, a Hubbard U or long-range dispersion forces."}, "values": {"volume_Å3_per_atom": 23.68, "density_g_per_cm3": 1.98, "formation_energy_eV_per_atom": -1.39, "band_gap_eV": 3.42, "least_direct_gap_eV": 3.42, "magnetic_order": "none"}, "structure": {"cell": {"a": 5.743}, "sites": [["Mg", "4a", 0, 0, 0], ["S", "4c", 0.25, 0.25, 0.25]], "relaxed_in": "revPBE", "starting_structure": "a calculated one from the Open Quantum Materials Database", "before_relaxation": {"space_group": "F-43m", "cell": {"a": 5.68}, "sites": [["Mg", "4a", 0, 0, 0], ["S", "4c", 0.25, 0.25, 0.25]]}}, "notes_on_the_results": {"notes": ["Relaxed MgS: space group F-43m, 2 atoms in the primitive cell, 23.68 Å³ per atom, 1.98 g/cm³", "Neighbours: Mg has 4 S at 2.49 Å [MgS₄ tetrahedron]. S has 4 Mg at 2.49 Å.", "Formation energy: −1.390 eV per atom, from hcp Mg (space group P6_3/mmc) and orthorhombic S₈ (space group Fddd).", "Magnetism: no moments survive from a start with parallel spins.", "Band gap (revPBE): 3.42 eV, direct, at Γ."]}, "run_times": {"this_calculation": ["revPBE single point, 2 runs (2 atoms): 3 s (6×6×6 k-mesh, spin-polarised) and 3 s (9×9×9 k-mesh) on 4 vCPUs (AMD EPYC).", "revPBE relaxation (2 atoms, 6×6×6 k-mesh, 5 steps): 7 s on 4 vCPUs (Intel Xeon).", "revPBE single point with band energies, 4 runs (2 atoms, 6×6×6 k-mesh): from 2 s (bands at 9 k-points) to 4 s (bands at 51 k-points) on 4 vCPUs (AMD EPYC), summing to 11 s.", "Together these used 96 vCPU-seconds."]}}